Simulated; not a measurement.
{"formula": "Rh", "space_group": "Fm-3m", "property": "sound speeds, the Debye temperature, and rough estimates of the thermal conductivity", "method": {"name": "Christoffel's equation for sound, starting from the crystal as relaxed in PBE", "program": "dft", "run_in": "PBE", "by_quantity": ["Debye temperature, longitudinal speed of sound, transverse speed of sound: PBE, from the elastic constants"], "in_general": "The elastic constants, from strained cells in the ground state's own method, give the speeds and the Debye temperature. Cahill's model gives the conductivity of a glass, and Slack's formula a rough one for the crystal, with no scattering calculated and the anharmonicity guessed from Poisson's ratio. In our test on 51 measured crystals, with r²SCAN's elastic constants, Slack's was typically off by a factor of 2.6, either way. The ground state's own program gives the stresses. Our own scripts fit the elastic constants to them, and apply the published formulas."}, "structure": {"cell": {"a": 3.83}, "sites": [["Rh", "4a", 0, 0, 0]], "relaxed_in": "PBE", "starting_structure": "a measured one from the Crystallography Open Database"}, "values": {"longitudinal_sound_speed_of_a_polycrystal_in_km/s": 6.16, "shear_sound_speed_of_a_polycrystal_in_km/s": 3.54, "Debye_mean_of_the_sound_speeds_in_km/s": 3.92, "highest_sound_speed_in_any_direction_in_km/s": 6.44, "lowest_sound_speed_in_any_direction_in_km/s": 3.08, "acoustic_impedance_of_a_polycrystal_in_MRayl": 75.0, "Debye_temperature_from_the_elastic_constants_in_K": 483, "least_lattice_thermal_conductivity_at_300_K_by_Cahill's_model_in_W/(m_K)": 1.08, "lattice_thermal_conductivity_at_300_K_by_Slack's_formula_in_W/(m_K)": null}, "notes_on_the_results": {"notes": ["Sound, from the elastic constants by the DFT code's PBE: in a polycrystal 6.16 km/s lengthwise and 3.54 in shear, from a bulk modulus of 259 GPa, a shear modulus of 153 GPa and a density of 12.17 g/cm³. Its acoustic impedance is 75.0 MRayl.", "The three waves' speeds in km/s are 5.82, 3.89 and 3.89 along a. Over all directions they range from 3.08 to 6.44.", "Debye temperature: 483 K, from a mean speed of 3.92 km/s, which is over the single crystal's directions and weights the slowest waves most.", "Cahill's model gives 1.08 W/(m K) at 300 K for the conductivity that its lattice would have as a glass, which is roughly the least that it could have.", "In PBE it is a metal, whose electrons carry and scatter heat, so Slack's estimate is left out."]}, "run_times": {"this_calculation": ["PBE relaxation in a fixed cell for the elastic constants, 2 runs (1 atom, 30×30×30 k-mesh, 1 step): 8 to 13 s each on 4 vCPUs."]}}